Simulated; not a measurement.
{"formula": "HfNiSn", "space_group": "F-43m", "property": "relaxed structure and formation energy", "method": {"name": "r²SCAN", "program": "dft", "known_error": "On alloys and other crystals with few anions or none in our tests, it missed measured formation enthalpies by 0.05 eV per atom and volumes by 1.5% on average. Its competing phases and elements may have used one too. Put on one zero, their energies agreed within 0.13 meV per atom in nine of ten, but about one magnetic run in fifty ended in another state."}, "notes": ["A learned potential took the relaxation's first steps, and DFT finished it. No distortion of lower symmetry was looked for, except any that an order of spins or orbitals brings, so the crystal may be unstable against one.", "The values with spin–orbit coupling rest on a further run, with no atom moved. All the others leave it out.", "The hull is built from a list of measured and predicted phases of these elements, in the same method. Most of those were relaxed by a learned potential and then loosely by DFT, which in a few left the potential's cell as it was.", "In our tests the cohesive energies of 22 transition metals missed by 0.4 eV per atom on average, and a compound carries its elements' errors in proportion.", "The formation energy is relative to hcp Hf, ferromagnetic fcc Ni and grey Sn.", "The relaxed crystal is itself among the listed phases, one from the Materials Project.", "In an intermetallic compound, boride, carbide or silicide of a transition metal, the gap in r²SCAN can be too wide as well as too narrow."], "caution": "Some of these results are doubtful; see the notes after them.", "structure": {"cell": {"a": 6.077}, "sites": [["Hf", "4a", 0, 0, 0], ["Ni", "4c", 0.25, 0.25, 0.25], ["Sn", "4b", 0.5, 0.5, 0.5]], "relaxed_in": "r²SCAN", "before_relaxation": {"source": "a calculated one from the Materials Project", "space_group": "F-43m", "cell": {"a": 6.069}, "sites": [["Hf", "4a", 0, 0, 0], ["Ni", "4c", 0.25, 0.25, 0.25], ["Sn", "4b", 0.5, 0.5, 0.5]]}}, "values": {"formation_energy_eV_per_atom": -0.681, "energy_above_hull_meV_per_atom": 0, "cohesive_energy_eV_per_atom": 5.44, "band_gap_eV": 0.5, "gap_is_direct": false, "least_direct_gap_eV": 1.41, "density_g_per_cm3": 10.54, "volume_Å3_per_atom": 18.7, "magnetic_order": "none", "formation_energy_with_spin_orbit_eV_per_atom": -0.68, "band_gap_with_spin_orbit_eV": 0.43, "least_direct_gap_with_spin_orbit_eV": 1.17, "dimensions_of_bonding": 3, "is_polar": false, "nearest_neighbours_Å": {"Hf–Ni": 2.63, "Ni–Sn": 2.63}, "neighbours": {"Hf": "4 Ni at 2.63 Å and 6 Sn at 3.04 Å", "Ni": "4 Hf at 2.63 Å and 4 Sn at 2.63 Å", "Sn": "4 Ni at 2.63 Å and 6 Hf at 3.04 Å"}, "lowest_mixture_of_other_formulas": [{"formula": "Hf2Ni2Sn", "space_group": "P4_2/mnm", "share_of_atoms": 0.833, "formation_energy_eV_per_atom": -0.579, "structure_is_from": "the Materials Project"}, {"formula": "Sn", "share_of_atoms": 0.167}], "energy_above_that_mixture_meV_per_atom": -199}, "measured": ["The measured band gap is about 0.49 eV, above 200 K, from the activation of conduction, on a single crystal, taken here to be of the form with space group F-43m (Lu et al., arXiv:2012.04184, 2020).", "The measured melting point is 1760 K (quoted by Gandi and Schwingenschlögl, Physical Chemistry Chemical Physics, 2016).", "The measured thermal conductivity of the lattice is 12 W/(m K), the highest of five measurements that differ 2.5-fold, at 300 K (quoted by Eliassen et al., arXiv:1611.01757, 2016).", "A measured gap includes the effects of vibrations and of spin–orbit coupling, which usually narrow it, and an optical one is lower again by the exciton's binding. Where the gap is indirect, a value that isn't said to be direct or indirect may be the lowest direct gap.", "Measured: band gap 0.22 eV (half-Heusler, approximate, undoped).", "Measured: density 10.5 g/cm³ (AgAsMg type, powder, X-ray density).", "Measured: volume 18.76 Å³/atom (diffraction).", "Measured: volume 18.77 Å³/atom (diffraction)."], "notes_on_the_results": {"notes": ["With a gap as narrow as this crystal's, r²SCAN can put the wrong valley lowest, as it does in Ge.", "Learned potentials relaxed some other structures of this formula and put them higher, and DFT didn't calculate them, so one may still be lower. Of those with another symmetry than this one, the nearest is in space group P-62c, and is estimated to lie about 230 meV per atom higher.", "No moments survive from a start with parallel spins.", "The band gap is indirect, from Γ to X. The least direct gap lies at X."]}, "run_times": {"relaxation_and_ground_state": ["r²SCAN single point, 4 runs (3 atoms): from 4 s (6×6×6 k-mesh, spin-polarised) to 5 s (6×6×6 k-mesh) on 4 vCPUs (AMD EPYC), summing to 17 s.", "r²SCAN relaxation (3 atoms, 7×7×7 k-mesh, 4 steps): 4 s on 4 vCPUs (AMD EPYC).", "r²SCAN single point with band energies, 2 runs (3 atoms, 7×7×7 k-mesh): 4 s (bands at 84 k-points) and 5 s (bands at 6 k-points) on 4 vCPUs (AMD EPYC).", "r²SCAN+SOC single point with band energies (3 atoms, 6×6×6 k-mesh, bands at 9 k-points): 8 s on 4 vCPUs (AMD EPYC).", "Together these used 2.5 vCPU-minutes."]}}